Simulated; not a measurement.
{"formula": "K2MnF5·H2O", "space_group": "P2_1/m", "property": "orbital make-up of the electronic states", "method": {"name": "r²SCAN+U (U = 1.7 eV on Mn), with Löwdin's projections of the states", "program": "our DFT code", "known_error": "In our tests on eleven compounds of Cr to Ni, VASP's U, which acts on other orbitals than our DFT code's, gave the d states 1 to 9 points more of the valence edge, in one made the lowest empty state another band's, and moved the d states' centre up by up to 0.4 eV and the anion's p down by up to 0.6 in the five where those were compared, while another choice of orbitals often changes a share by 10 to 60% of itself."}, "notes": ["Our DFT code projects the states on free atoms' orbitals, made orthogonal by Löwdin's method, and our own script averages over energy, so counts and shares are approximate.", "A shell's centre is the mean energy of the middle 80% of its filled states, over all its element's atoms, and its marks are the means around their 10% and 90% points. Its count includes its share of the bonds, so a formally empty shell has one too.", "What a shell has below the lowest energy that is counted, as in the 2s bands of N, O and F, is left out, so its count can be short.", "Energies are from the valence-band top, and states are counted down to −12 eV, or −17 for K 3p. A shell may have gaps between its marks, so its centre is a mean and needn't be a level. Weight in a distant band can pull a mark far out, and the centre too.", "The U lowers the filled states of the shell that it acts on and raises the empty ones, so these figures depend on its size.", "The shares of the highest filled and the lowest empty state are means over any states that are degenerate with them. Those within 0.3 eV can differ, since a flatter band nearby can outweigh that state.", "The rest of the states lies in shells that aren't named, such as most elements' outer s, or in no orbital, as between the atoms. Most metals' empty p shells aren't projected on, so their neighbours' counts and shares take in part of that weight.", "The remaining notes are on the crystal's structure and ground state.", "In our tests on five chlorides and bromides, the gap in r²SCAN with a U was up to 1.5 eV too narrow. We have tested no fluoride, whose gap may be several eV too narrow.", "r²SCAN+U can choose the wrong magnetic order, or give one to a crystal that really has none."], "caution": "The crystal's structure or ground state is in some doubt; see the notes after the results.", "structure": {"cell": {"a": 5.87, "b": 8.254, "c": 6.102, "beta": 96.93}, "sites": [["K", "2e", 0.0853, 0.25, 0.5269], ["K", "2e", 0.4993, 0.25, 0.1023], ["Mn", "2a", 0, 0, 0], ["O", "2e", 0.5661, 0.25, 0.5533], ["H", "4f", 0.3663, 0.6551, 0.3691], ["F", "2e", 0.946, 0.25, 1.0171], ["F", "4f", 0.2016, 0.0112, 0.2639], ["F", "4f", 0.2436, 0.0329, 0.8394]], "relaxed_in": "r²SCAN+U (U = 1.7 eV on Mn)", "starting_structure": "a measured one from the Crystallography Open Database"}, "values": {"filled_shells": {"K 3p": {"electrons_per_atom": 6.0, "centre_eV": -11.47, "lower_mark_eV": -11.6, "upper_mark_eV": -11.4}, "Mn 3d": {"electrons_per_atom": 4.8, "centre_eV": -3.51, "lower_mark_eV": -5.6, "upper_mark_eV": -0.7}, "O 2p": {"electrons_per_atom": 5.1, "centre_eV": -3.76, "lower_mark_eV": -7.6, "upper_mark_eV": -1.7}, "H 1s": {"electrons_per_atom": 0.3, "centre_eV": -7.22, "lower_mark_eV": -7.6, "upper_mark_eV": -4.4}, "F 2p": {"electrons_per_atom": 5.7, "centre_eV": -3.54, "lower_mark_eV": -5.2, "upper_mark_eV": -2.3}}, "shares_within_0.3_eV_of_the_valence_band_top_percent": {"Mn 3d": 58, "F 2p": 38, "the rest": 4}, "shares_within_0.3_eV_of_the_conduction_band_bottom_percent": {"Mn 3d": 64, "F 2p": 32, "the rest": 4}, "shares_of_the_highest_filled_state_percent": {"Mn 3d": 55, "F 2p": 42, "the rest": 3}, "shares_of_the_lowest_empty_state_percent": {"Mn 3d": 64, "F 2p": 31, "H 1s": 1, "the rest": 4}}, "ground_state": {"method": "r²SCAN+U", "program": "our DFT code", "energy_above_hull_meV_per_atom": 0, "magnetic_order": "antiferromagnetic"}, "notes_on_the_results": {"notes": ["The highest energy at which K 3p holds most of the states is −11.33 eV, and the next band begins 3.65 eV above that.", "The remaining notes are on the crystal's structure and ground state.", "The electrons with a U may settle in several states, and this is the lowest that a search found in this cell."]}, "run_times": {"this_property": ["Our DFT code, r²SCAN+U single point with density of states (22 atoms, 60 k-points, 630-point k-mesh for the density of states, spin-polarised): 2.0 min on 16 vCPUs (AMD EPYC)."]}}